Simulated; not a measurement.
{"formula": "CuScHfSe4", "space_group": "Imma", "property": "Seebeck coefficient against doping and temperature", "of": {"carriers": "electrons"}, "method": {"name": "Boltzmann equation at a constant relaxation time, on HSE06's bands with spin–orbit coupling, as our own script fitted them to its levels and r²SCAN's", "program": "The DFT code and BoltzTraP2 26.3.1", "known_error": "In our tests on five undoped semimetals at 300 K, it had the wrong sign in two, and missed the measured coefficients by 8 to 79 μV/K, while it gave another, Fe₂VAl, a false gap of about 1 eV. In later tests with the DFT code on ScAs and WSi₂, whose bands overlap by over 1 eV, it had the right signs, and missed their small coefficients by up to 7 μV/K. In our tests on 16 doped crystals with gaps under 1 eV in r²SCAN, it missed 66 measured coefficients by 20 μV/K in the median, and nine in ten by under 70."}, "notes": ["BoltzTraP2 interpolated the bands from 131 k-points that symmetry leaves distinct, and misses further points near the edges by about 2 meV.", "The undoped values hang on the gap, and the coefficient above all on the assumption that electrons and holes have the same relaxation time. At 300 K they hold only for a perfect crystal, since a real one's defects can outnumber so few carriers.", "Each mass is that of one parabolic band with as many electrons and the same conductivity or Seebeck coefficient. Those are of the electrons alone, and count the undoped crystal's own among them.", "The values without an axis are for grains of all orientations side by side.", "While one sign of carrier conducts, the coefficient depends on how the relaxation time changes with energy, and not on its length. The second set of values has scattering in proportion to the density of states, which in doped crystals missed measurements by more, nearly always falling short, and sometimes had the wrong sign.", "Doping only moves the Fermi level in the static crystal's bands, which is crude at 10²¹ per cm³. Phonon drag and polarons are left out, and whether the crystal can be so doped or so heated isn't calculated.", "The remaining notes are on the crystal's structure and ground state.", "r²SCAN puts Cu's and Ag's filled d levels too high, so such a compound's gap is typically 0.6 to 1.1 eV too narrow, and can close."], "caution": "Some of these results are doubtful; see the notes after them.", "values": {"net_doping_per_cm3": [1e+18, 1e+19, 1e+20, 1e+21], "seebeck_coefficient_microvolt_per_K": {"300 K": [-325, -147, -45, null], "600 K": [-390, -233, -93, null], "900 K": [-128, -274, -144, null]}, "seebeck_coefficient_with_scattering_by_density_of_states_microvolt_per_K": {"300 K": [-264, -99, -11, null], "600 K": [-345, -169, -31, null], "900 K": [-241, -211, -58, null]}, "seebeck_coefficient_by_axis_microvolt_per_K": {"a": {"300 K": [-323, -152, -50, null], "600 K": [-394, -241, -104, null], "900 K": [-134, -288, -161, null]}, "b": {"300 K": [-326, -146, -44, null], "600 K": [-396, -232, -91, null], "900 K": [-163, -275, -139, null]}, "c": {"300 K": [-327, -144, -39, null], "600 K": [-380, -225, -81, null], "900 K": [-79, -256, -128, null]}}, "conductivity_over_relaxation_time_1e18_per_ohm_m_s": {"300 K": [0.097, 0.91, 6.8, null], "600 K": [0.09, 0.81, 6.4, null], "900 K": [0.26, 0.76, 6.0, null]}, "conductivity_over_relaxation_time_by_axis_1e18_per_ohm_m_s": {"a": {"300 K": [0.092, 0.86, 7.1, null], "600 K": [0.088, 0.8, 6.9, null], "900 K": [0.27, 0.78, 6.6, null]}, "b": {"300 K": [0.11, 1.1, 7.8, null], "600 K": [0.1, 0.94, 7.4, null], "900 K": [0.28, 0.86, 6.8, null]}, "c": {"300 K": [0.086, 0.82, 5.4, null], "600 K": [0.078, 0.7, 5.0, null], "900 K": [0.23, 0.62, 4.5, null]}}, "undoped_seebeck_coefficient_microvolt_per_K": {"300 K": -153, "600 K": -72, "900 K": -39}, "undoped_seebeck_coefficient_with_scattering_by_density_of_states_microvolt_per_K": {"300 K": -514, "600 K": -301, "900 K": -213}, "undoped_seebeck_coefficient_by_axis_microvolt_per_K": {"a": {"300 K": -44, "600 K": -45, "900 K": -43}, "b": {"300 K": -289, "600 K": -134, "900 K": -81}, "c": {"300 K": -123, "600 K": -28, "900 K": 14}}, "undoped_conductivity_over_relaxation_time_1e18_per_ohm_m_s": {"300 K": 0.0001, "600 K": 0.029, "900 K": 0.24}, "undoped_conductivity_over_relaxation_time_by_axis_1e18_per_ohm_m_s": {"a": {"300 K": 0.00011, "600 K": 0.029, "900 K": 0.25}, "b": {"300 K": 0.00011, "600 K": 0.03, "900 K": 0.26}, "c": {"300 K": 9.4e-05, "600 K": 0.026, "900 K": 0.22}}, "undoped_carriers_of_each_sign_per_cm3": {"300 K": 630000000000000.0, "600 K": 2e+17, "900 K": 2e+18}, "fermi_level_above_the_conduction_band_bottom_eV": {"300 K": [-0.03, 0.05, 0.23, null], "600 K": [-0.12, 0.01, 0.22, null], "900 K": [-0.17, -0.05, 0.18, null]}, "conductivity_mass_in_electron_masses": {"300 K": [0.29, 0.31, 0.42, null], "600 K": [0.34, 0.35, 0.44, null], "900 K": [0.39, 0.39, 0.47, null]}, "seebeck_mass_in_electron_masses": {"300 K": [0.27, 0.28, 0.32, null], "600 K": [0.29, 0.3, 0.36, null], "900 K": [0.33, 0.34, 0.42, null]}, "highest_power_factor_over_relaxation_time_1e10_W_per_m_K2_s": {"300 K": 3.1, "600 K": 13, "900 K": 27}, "doping_at_that_power_factor_per_cm3": {"300 K": 5e+20, "600 K": 6e+20, "900 K": 7e+20}, "seebeck_coefficient_at_that_power_factor_microvolt_per_K": {"300 K": -36, "600 K": -70, "900 K": -99}, "with_a_coefficient_of_at_least_100_microvolt_per_K": {"highest_power_factor_over_relaxation_time_1e10_W_per_m_K2_s": {"300 K": 2.0, "600 K": 5.6, "900 K": 26}, "doping_at_that_power_factor_per_cm3": {"300 K": 1e+19, "600 K": 5e+19, "900 K": 6e+20}, "seebeck_coefficient_at_that_power_factor_microvolt_per_K": {"300 K": -140, "600 K": -121, "900 K": -101}}, "gap_of_these_bands_eV": 0.47}, "structure": {"cell": {"a": 7.692, "b": 7.707, "c": 10.906}, "sites": [["Cu", "4e", 0, 0.25, 0.6198], ["Sc", "4a", 0, 0, 0], ["Hf", "4c", 0.25, 0.25, 0.25], ["Se", "8h", 0, 0.0066, 0.2494], ["Se", "8i", 0.2443, 0.25, 0.0062]], "relaxed_in": "r²SCAN", "starting_structure": "a calculated one from the Alexandria database"}, "ground_state": {"method": "r²SCAN", "program": "dft", "energy_above_hull_meV_per_atom": 0, "magnetic_order": "none"}, "notes_on_the_results": {"notes": ["The bands are r²SCAN's, corrected by a fit to HSE06's own levels at 48 k-points. Near the edges the fit misses a point that is left out of it by about 13 meV, on average.", "The bands have a gap of 0.47 eV, against a gap of 0.02 eV in r²SCAN with spin–orbit coupling.", "Within 0.3 eV of their bottom, the conduction bands have minima at Γ (one valley).", "If the real crystal has a gap, even HSE06 may leave it too narrow or closed, since the structure was relaxed without one, which can move the bonds that set it.", "The undoped crystal's own electrons and holes change the coefficient by 10 μV/K or more up to 10¹⁸ per cm³ at 600 K and up to 10¹⁹ at 900 K, and the second set's often at heavier doping and lower temperature too. Those values hang on the gap, and on giving electrons and holes the same relaxation time.", "A null Seebeck coefficient at one doping is where the Fermi level would lie over 0.5 eV beyond the gap, which wasn't calculated.", "The highest power factor is sought among the dopings of 10¹⁷ to 10²¹ per cm³ that give the coefficient the carriers' own sign, and leave the Fermi level within 0.5 eV of the gap. At 300, 600 and 900 K it is still rising at one of those limits. At 300, 600 and 900 K its coefficient is under 100 μV/K in size, so the carriers' own conduction of heat would leave a poor thermoelectric."]}, "run_times": {"this_property": ["r²SCAN+SOC single point with band energies, 7 runs (14 atoms, 192 k-points): from 41 s (bands at 10 k-points) to 95 s (bands at 46 k-points) on 16 vCPUs (Intel Xeon), summing to 8.0 min.", "Gaussian-process model of a hybrid's correction to the bands, 4 runs: 1 to 2 s each on 4 vCPUs (AMD EPYC), summing to 6 s.", "HSE06+SOC single point with band energies, 7 runs (14 atoms, 16 k-points, bands at 6 k-points, light settings): 95 s to 2.6 min each on 32 vCPUs (Intel Xeon), summing to 14 min.", "BoltzTraP2, band interpolation and Boltzmann transport (14 atoms, 6 bands, 131 irreducible k-points): 6 s on 4 vCPUs (AMD EPYC).", "BoltzTraP2, band interpolation and search for valleys (14 atoms, 6 bands, 131 irreducible k-points): 6 s on 4 vCPUs (AMD EPYC).", "Together these used 9.5 vCPU-hours."]}}